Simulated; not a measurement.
{"subject": "anatase TiO₂ with Ge on 6.25% of the Ti sites (1.8×10²¹ cm⁻³)", "series": ["Dopants on 6.25% of the Ti sites of anatase TiO₂ (1.8×10²¹ cm⁻³)", "Ge on Ti in anatase TiO₂"], "host": {"name": "anatase TiO₂", "space_group": "I4_1/amd", "conventional_vectors_ang": {"a": [3.778, 0.0, 0.0], "b": [0.0, 3.778, 0.0], "c": [0.0, 0.0, 9.58]}, "about": "Its lattice was relaxed beforehand in our DFT code, with r²SCAN.", "conduction_edge_at": "Γ", "valence_edge_at": "0.86 of the way from Γ to X"}, "cell": {"about": "One neutral dopant in a periodic cell with the undoped lattice, so the dopants form an ordered array, all of them substitutional, with no pairs, clusters or compensating defects. It doesn't show whether so much can be dissolved, or how much of it would be active in a real sample. In particular, one neutral dopant can't form a negative DX centre by taking another's electron.", "formula": "Ti15O32Ge", "nearest_dopants_apart_ang": 7.6, "vectors_ang": [[-7.555, 0.0, 0.0], [0.0, -7.555, 0.0], [-3.778, -3.778, 9.58]]}, "structure": {"method": "r²SCAN in VASP 6.6.1 (our patched build), on a k-mesh of 4×4×4, shifted off Γ, with our own optimiser. PBEsol first relaxed 6 starts with no symmetry in a cell of 96 atoms: the dopant on its site, with its neighbours moved out or in, with a bond broken in either of two ways, and shaken. r²SCAN then relaxed the lowest few there, each with the symmetry that it nearly had, and the best once more with no symmetry and a bond stretched. The lowest, and up to three others that might be lower at this concentration, were then relaxed in this cell. A form with less symmetry is taken only if it's lower by about 0.03 eV. In r²SCAN, a dopant whose valence differs from the replaced atom's began with a moment, and unless one is given lost it, or was lower without it. A hybrid's own relaxation, which wasn't run, might trap a carrier that this leaves free.", "site": "Ti site, beside 6 O", "point_group": "-42m", "keeps_the_site's_symmetry": true, "dopant's_move_ang": 0.0, "bonds_ang": ["O 1.896", "O 1.896", "O 1.903", "O 1.903", "O 1.903", "O 1.903"], "the_replaced_atom's_bonds_ang": ["O 1.932", "O 1.932", "O 1.932", "O 1.932", "O 1.988", "O 1.988"], "atoms_near_the_dopant_ang": ["Ge 0.000 0.000 0.000", "O 0.000 0.000 1.896", "O 0.000 0.000 -1.896", "O 0.000 -1.868 -0.367", "O 1.868 0.000 0.367", "O 0.000 1.868 -0.367", "O -1.868 0.000 0.367", "Ti 1.896 0.000 2.368", "Ti 0.000 -1.896 -2.368", "Ti -1.896 0.000 2.368", "Ti 0.000 1.896 -2.368"]}, "lattice_strain": {"method": "r²SCAN in VASP 6.6.1 (our patched build): the doped cell's stress, less the undoped cell's and corrected for the plane waves' cutoff and the forces left on its atoms, over the host's stiffness. This is the strain that would free the cell, to first order, averaged over the dopant's orientations. It includes the free carriers' own effect. The bands below are at the undoped lattice, and the gap's further change is the undoped host's under this strain, in r²SCAN.", "known_error": "Against measured lattices, for 17 dopants in Si, Ge, diamond, GaAs, GaSb and two oxides, the median error in the strain over the dopants' density was 0.25 Å³, or 9%, with every sign right, which passed our check. In those oxides, Nb's in SrTiO₃ was 1% too large, and Sn's in In₂O₃ 37% too small. It has no layered host.", "mean_linear_strain_percent": -0.149, "by_axis_percent": {"across c": -0.247, "along c": 0.046}, "linear_strain_over_the_dopants'_density_ang3": -0.82, "gap's_further_change_eV": 0.017}, "bands": {"method": "Each method is a self-consistent run in VASP 6.6.1 (our patched build) on the structure above, with a Gaussian smearing of 0.08 eV and no spin–orbit coupling. Our own script unfolds its orbitals by projecting them on the host's Bloch states. A doped cell's band edge is where most of the weight of the host's edge state has gone, so the dopant's own states may lie in the gap beyond it. Where the dopant splits degenerate states, an edge or valley is the mean of those that fold onto one k-point of the cell. Changes are from the same cell with no dopant, and an edge's own shift is against the mean potential at the cores of the host's atoms beyond the dopant's neighbours. A share on an atom is that of the weight within all the atoms' spheres. Carriers count as free where over half of their orbital (or 35%, if that gives a whole number of them) lies on the host's few states nearest the edge, or nearly all on its nearest dozen, and the edge itself holds some. Two filled orbitals that share one such state evenly count as one. The plane waves reach 430 eV, with the PAW files Ge_d_GW, O_GW and Ti_sv. The array folds host states near the conduction edge onto each other, and the dopant's self-consistent potential mixes them. The scattering potential is the root-mean-square matrix element between those that first become nearly level, about 0.12 eV from the edge and 0.66 Å⁻¹ apart, times the cell's volume. Where a second band is nearly level at the same wavevector, the mean includes the element with it too, which may be zero by symmetry. In the Born approximation the rate of scattering between them goes as its square. It isn't a mobility, and says nothing of scattering between other states. It's left out where the dopant mixes them strongly with further levels.", "known_error": "For 11 isovalent dopants in tetrahedral hosts and In₂O₃, HSE06's change of gap, with the lattice free, always had the measured sign, and a median error of 0.02 eV, or 18% (15 to 34% in the meta-GGAs). It missed our check on the differences between one host's dopants. In our tests on F in ZnO and Al in Si, a cutoff of 620 eV with finer grids moved the meta-GGAs' change of gap, Fermi level and mass by at most 1%. For Al in 54 atoms of Si, a finer k-mesh moved HSE06's by 3%, 1% and under 1%. The array's shape matters. For 147 dopants in two shapes of cell, scaled to one concentration, r²SCAN's change of gap differed by a median of 0.012 eV (28% of it), and for one in ten by over 0.04 eV, or more than its own size.", "HSE06, a screened hybrid": {"k_mesh": "3×3×3, through Γ", "spin": "It was run without spin.", "outcome": "It gives no free carriers.", "undoped_gap_eV": 3.605, "gap_change_eV": 0.069, "conduction_edge": {"shift_eV": 0.084, "weight_kept_percent": 89, "on_the_dopant_percent": 0.0}, "valence_edge": {"shift_eV": 0.015, "weight_kept_percent": 99, "on_the_dopant_percent": 0.0, "split_between": [{"shift_eV": -0.071, "weight_percent": 29}, {"shift_eV": 0.051, "weight_percent": 70}]}, "gap_between_the_cell's_filled_and_empty_bands_at_the_k_points_run_eV": 3.63, "conduction_band_at_the_level_that_one_electron_for_each_dopant_would_reach": {"slope_over_the_undoped_band's": 0.98, "at_each_pair_of_k_points": [0.96, 0.97, 0.99, 0.99], "with_only_the_seven_nearest_put_down_to_the_array": 0.97, "with_the_array's_own_slowing": 0.91, "weight_kept_percent": 90, "on_the_dopant_percent": 0.0, "on_the_replaced_atom_when_undoped_percent": 6.0}, "scattering_potential_for_electrons_eV_ang3": 44.0}, "r²SCAN, a meta-GGA": {"k_mesh": "6×6×6, shifted off Γ", "spin": "It was run without spin.", "outcome": "It gives no free carriers.", "undoped_gap_eV": 2.548, "gap_change_eV": 0.054, "conduction_edge": {"shift_eV": 0.073, "weight_kept_percent": 89, "on_the_dopant_percent": 0.0}, "valence_edge": {"shift_eV": 0.02, "weight_kept_percent": 99, "on_the_dopant_percent": 0.0, "split_between": [{"shift_eV": -0.064, "weight_percent": 33}, {"shift_eV": 0.063, "weight_percent": 66}]}, "gap_between_the_cell's_filled_and_empty_bands_at_the_k_points_run_eV": 2.549, "conduction_band_at_the_level_that_one_electron_for_each_dopant_would_reach": {"slope_over_the_undoped_band's": 0.99, "at_each_pair_of_k_points": [0.97, 0.98, 0.99, 0.99], "with_only_the_seven_nearest_put_down_to_the_array": 0.98, "with_the_array's_own_slowing": 0.91, "weight_kept_percent": 89, "on_the_dopant_percent": 0.0, "on_the_replaced_atom_when_undoped_percent": 6.0}, "scattering_potential_for_electrons_eV_ang3": 39.0, "notes": ["The cell's own gap is narrower than that between these edges, since other states lie between them."]}, "TASK, a meta-GGA made for band gaps": {"k_mesh": "6×6×6, shifted off Γ", "spin": "It was run without spin.", "outcome": "It gives no free carriers.", "undoped_gap_eV": 2.994, "gap_change_eV": 0.049, "conduction_edge": {"shift_eV": 0.07, "weight_kept_percent": 89, "on_the_dopant_percent": 0.0}, "valence_edge": {"shift_eV": 0.021, "weight_kept_percent": 99, "on_the_dopant_percent": 0.0, "split_between": [{"shift_eV": -0.062, "weight_percent": 35}, {"shift_eV": 0.069, "weight_percent": 63}]}, "gap_between_the_cell's_filled_and_empty_bands_at_the_k_points_run_eV": 2.981, "conduction_band_at_the_level_that_one_electron_for_each_dopant_would_reach": {"slope_over_the_undoped_band's": 0.99, "at_each_pair_of_k_points": [0.96, 0.99, 0.99, 0.99], "with_only_the_seven_nearest_put_down_to_the_array": 0.98, "with_the_array's_own_slowing": 0.92, "weight_kept_percent": 88, "on_the_dopant_percent": 0.0, "on_the_replaced_atom_when_undoped_percent": 6.0}, "scattering_potential_for_electrons_eV_ang3": 38.0, "notes": ["The cell's own gap is narrower than that between these edges, since other states lie between them."]}, "LAK, a meta-GGA made for gaps and bonding": {"k_mesh": "6×6×6, shifted off Γ", "spin": "It was run without spin.", "outcome": "It gives no free carriers.", "undoped_gap_eV": 2.74, "gap_change_eV": 0.051, "conduction_edge": {"shift_eV": 0.071, "weight_kept_percent": 89, "on_the_dopant_percent": 0.0}, "valence_edge": {"shift_eV": 0.02, "weight_kept_percent": 99, "on_the_dopant_percent": 0.0, "split_between": [{"shift_eV": -0.064, "weight_percent": 33}, {"shift_eV": 0.063, "weight_percent": 65}]}, "gap_between_the_cell's_filled_and_empty_bands_at_the_k_points_run_eV": 2.737, "conduction_band_at_the_level_that_one_electron_for_each_dopant_would_reach": {"slope_over_the_undoped_band's": 0.98, "at_each_pair_of_k_points": [0.97, 0.98, 0.99, 0.99], "with_only_the_seven_nearest_put_down_to_the_array": 0.98, "with_the_array's_own_slowing": 0.91, "weight_kept_percent": 89, "on_the_dopant_percent": 0.0, "on_the_replaced_atom_when_undoped_percent": 6.0}, "scattering_potential_for_electrons_eV_ang3": 38.0, "notes": ["The cell's own gap is narrower than that between these edges, since other states lie between them."]}, "agreement": "The methods agree on the number of free carriers. At the undoped lattice the gap widens in HSE06, r²SCAN, TASK and LAK."}, "repeat_in_a_second_code": {"method": "This case was drawn to be run in PBEsol in both VASP and Quantum ESPRESSO 7.5 (PseudoDojo's norm-conserving potentials, at 90 Ry), on the same structure and k-points. That tests the programs and potentials, and not the functional or our unfolding, since both take VASP's weights. Nor are these strains predictions, as the atoms aren't at rest in PBEsol.", "gap_change_eV": {"VASP": 0.057, "Quantum ESPRESSO": 0.055, "difference_percent": -4}, "conduction_band's_slope_over_the_undoped_one's": {"VASP": 0.988, "Quantum ESPRESSO": 0.989, "difference_percent": 0}, "scattering_potential_for_electrons_eV_ang3": {"VASP": 41, "Quantum ESPRESSO": 41, "difference_percent": 0}, "linear_strain_over_the_dopants'_density_ang3": {"VASP": -0.56, "Quantum ESPRESSO": -0.46, "difference_percent": 18}}, "run_times": ["PBEsol bands of the doped cell in Quantum ESPRESSO (48 atoms): 1,002 s on 32 vCPUs (AMD EPYC).", "PBEsol bands of the undoped cell in Quantum ESPRESSO (48 atoms): 942 s on 32 vCPUs (AMD EPYC)."]}